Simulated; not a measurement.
{"formula": "RbNaIn2I6", "space_group": "R3", "property": "electric field gradients and quadrupole couplings", "method": {"name": "r²SCAN+rVV10", "program": "dft", "known_error": "In our tests on 74 crystals, 83 quadrupole couplings of various elements lay typically 10% from the measured ones, and within 25% four times in five, though small ones can be far off."}, "notes": ["The gradients are for atoms at rest. Vzz is the tensor's principal value of largest size. A coupling is the size of eQVzz/h, for the isotope's tabulated quadrupole moment Q (Stone, IAEA, INDC(NDS)-0833, 2021). A site's number counts its element's sites in the structure's order.", "Spin–orbit coupling is left out, which can move the gradients at and beside In and I. In our tests it moved some heavy elements' by next to nothing, and Bi's in Bi₂Se₃ by over half."], "caution": "The crystal's structure or ground state is in some doubt; see the notes after the results.", "structure": {"cell": {"a": 8.401, "c": 20.633}, "sites": [["Rb", "3a", 0, 0, 0], ["Na", "3a", 0, 0, 0.4927], ["In", "3a", 0, 0, 0.291], ["In", "3a", 0, 0, 0.7928], ["I", "9b", 0.0308, 0.4212, 0.0467], ["I", "9b", 0.0544, 0.6882, 0.8791]], "relaxed_in": "r²SCAN+rVV10", "starting_structure": "a calculated one from the Alexandria database"}, "values": {"sites": {"Rb": {"Vzz_1e21_V_per_m2": 2.47, "asymmetry": 0.0, "isotope": "87Rb", "quadrupole_coupling_size_MHz": 7.98, "highest_NQR_line_MHz": 3.99}, "Na": {"Vzz_1e21_V_per_m2": 0.145, "asymmetry": 0.0, "isotope": "23Na", "quadrupole_coupling_size_MHz": 0.365, "highest_NQR_line_MHz": 0.183}, "In1": {"Vzz_1e21_V_per_m2": -0.29, "asymmetry": 0.0, "isotope": "115In", "quadrupole_coupling_size_MHz": 5.44, "highest_NQR_line_MHz": 0.907}, "In2": {"Vzz_1e21_V_per_m2": 1.1, "asymmetry": 0.0, "isotope": "115In", "quadrupole_coupling_size_MHz": 20.6, "highest_NQR_line_MHz": 3.43}, "I1": {"Vzz_1e21_V_per_m2": 41.2, "asymmetry": 0.1, "Vzz_axis": "towards a neighbouring In", "isotope": "127I", "quadrupole_coupling_size_MHz": 686, "highest_NQR_line_MHz": 205}, "I2": {"Vzz_1e21_V_per_m2": 40.9, "asymmetry": 0.3, "Vzz_axis": "towards a neighbouring In", "isotope": "127I", "quadrupole_coupling_size_MHz": 681, "highest_NQR_line_MHz": 201}}}, "ground_state": {"method": "r²SCAN+rVV10", "program": "dft", "energy_above_hull_meV_per_atom": 75, "magnetic_order": "none"}, "notes_on_the_results": {"notes": ["By Löwdin's projections, I1's p orbital along the axis of Vzz holds 1.56 electrons, and the two across it 1.91 each on average; I2's p orbital along the axis of Vzz holds 1.57 electrons, and the two across it 1.90 each on average. These counts move charge from anions to cations, so they compare only between sites with like neighbours, and to about 0.03 electron. In our tests such counts followed large changes of a gradient, but not always those of about 10%.", "The remaining notes are on the crystal's structure and ground state.", "At its size, the gap in r²SCAN+rVV10 is typically 20 to 40% too narrow, by our tests, and can be under half the real one."]}, "run_times": {"this_property": ["r²SCAN+rVV10 single point with electric field gradients (10 atoms, 98 k-points): 56 s on 4 vCPUs (Intel Xeon).", "r²SCAN+rVV10 single point (10 atoms, 98 k-points): 3.8 min on 4 vCPUs (Intel Xeon).", "Together these used 19 vCPU-minutes."]}}